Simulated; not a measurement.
{"formula": "Ti3InN", "space_group": "Pm-3m", "property": "dilute substitutional solute", "of": {"solute": "Cu"}, "method": {"name": "r²SCAN supercell, relaxed in a fixed cell and corrected for its strain", "program": "dft", "known_error": "In pure non-magnetic metals, plain r²SCAN missed 22 measured heats of solution by 0.13 eV on average and up to 0.5, 32 changes of volume by 0.6 Å³ and up to 3.8, with transition metals' the worst, and 18 bindings with a vacancy by 0.07 eV and up to 0.2, and all three heats at saturation were 0.3 to 0.7 eV too high; no compound was checked; no magnet was checked in this functional."}, "notes": ["One atom of Cu took the place of one of In or Ti or N in an antiferromagnetic supercell of 60 atoms that repeats every 9.5 Å, and the atoms were relaxed in the fixed cell. Each of four unlike sites was calculated.", "The remaining notes are on the crystal's structure and ground state.", "A real form can lie above another if it is made at high pressure or temperature. DFT can also misrank two forms, as r²SCAN puts rutile above anatase, and hcp Co above bcc."], "caution": "Some of these results are doubtful; see the notes after them.", "structure": {"cell": {"a": 4.194}, "sites": [["Ti", "3c", 0, 0.5, 0.5], ["In", "1a", 0, 0, 0], ["N", "1b", 0.5, 0.5, 0.5]], "relaxed_in": "r²SCAN", "starting_structure": "a calculated one from the Materials Project"}, "values": {"replaces": "In", "heat_of_solution_from_its_element_eV": -0.07, "chemical_potential_of_the_replaced_atom_for_that_heat_from_its_element_eV": -0.47, "heat_of_solution_at_saturation_eV": 0.11, "change_of_volume_Å3_per_solute_atom": -7.6}, "ground_state": {"method": "r²SCAN", "program": "dft", "energy_above_hull_meV_per_atom": 28, "magnetic_order": "antiferromagnetic"}, "notes_on_the_results": {"notes": ["Its heat of solution on In is −0.07 eV, counted from fcc Cu (space group Fm-3m), so dissolving it gives off heat. By these energies the host lies above a mixture of other phases, and so can't grow in equilibrium. The conditions that those would set stand in for its growth, with a chemical potential, counted from the element at 0 K, of −0.47 eV for In. The heat would be 1.52 eV on Ti, 1.59 eV on Ti and 1.77 eV on N. At saturation the heat on In is 0.11 eV, with chemical potentials, counted from the elements at 0 K, of −0.17 eV for Cu and −0.47 eV for In, in equilibrium with solid Ti₂N from the Materials Project, solid Ti₆In₂N (structure by analogy), solid Ti₂InN from the Materials Project and solid Ti₃CuN from Alexandria. That heat depends on how stable solid Ti₆In₂N and solid Ti₃CuN really are, for which only a predicted structure was used. The higher the heat at saturation, the less dissolves. The host lies 25 meV per atom above its competing phases of other formulas, and is taken as level with them for the chemical potentials, which is a convention: setting them by the host and some of those phases could move a heat by many times that much.", "With the Cu on In, relaxing moves the nearest atoms: 12 Ti by 0.06 Å inwards on average. The Cu stays on the site, and as nearest neighbours has 12 Ti at 2.87 to 2.97 Å. By the cell's stress and the host's bulk modulus, each atom of Cu would shrink the crystal by 7.6 Å³, or 52% of a mean atom's volume. For the fixed cell's strain, 0.02 eV has been taken off its energy there. The Cu itself has next to no moment. The cell has a net moment of 0.27 μB.", "On Ti the Cu would change the volume by −4.5 Å³, and has 2 N at 2.04 Å. On Ti it would change the volume by −4.5 Å³, and has 2 N at 1.97 Å.", "With the Cu on N, a check fails. It changes the moments of atoms over 5.9 Å away by up to 0.6 μB, so the supercell has left the crystal's magnetic state. That bears only on a much dearer site's figure.", "No site between the atoms was calculated. Each cell was relaxed again after the Cu had been pushed 0.3 Å off its place, so that no symmetry could hold it. That gained no more than 0.02 eV. A lower form may still have been missed. Zero-point motion and the entropy of vibrations are left out.", "The remaining notes are on the crystal's structure and ground state.", "The crystal lies 28 meV per atom above another structure of this formula, one from OQMD in space group Cmcm.", "DFT often gives a metal weak moments that the real one lacks, so this one's may not be real.", "In its magnetic order, a distortion strains the crystal by up to 2.8% and shifts atoms by up to 0.02 Å, which is averaged out in the structure that is given."]}, "run_times": {"this_property": ["Choice of a supercell: 3 s on 16 vCPUs (AMD EPYC).", "r²SCAN single point (10 atoms, 960 k-points, spin-polarised): 79 s on 16 vCPUs (AMD EPYC).", "r²SCAN single point, 14 runs (spin-polarised): from 74 s (10 atoms, 960 k-points) to 9.8 min (60 atoms, 160 k-points) on 16 vCPUs (AMD EPYC), summing to 49 min.", "r²SCAN relaxation in a fixed cell, 12 runs (60 atoms, 3×3×3 k-mesh, spin-polarised): from 1.9 min (4 steps) to 20 min (10 steps) on 16 vCPUs (AMD EPYC), summing to 51 min.", "Together these used 27 vCPU-hours.", "Its runs, timed or not, include those on the perfect crystal, but not any shared ones behind its elements' energies and its competing phases."]}}